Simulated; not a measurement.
{"formula": "AgAlS2", "space_group": "I-42d", "property": "second-order optical susceptibility", "method": {"name": "r²SCAN perturbation theory to third order, for the electrons at low frequency with the ions held", "program": "The DFT code, with our own scripts for the figures over directions", "known_error": "In our tests on 17 crystals with gaps over 1.5 eV in r²SCAN, a main entry was typically 15% from the one measured with infrared light and at worst 3 times it, in NaNO₂, and small entries were far rougher."}, "notes": ["The response has local fields but no excitons, and keeps r²SCAN's own gap, which is about 2.5 eV on its k-mesh, though a mesh can miss the band edges.", "d is half of χ⁽²⁾, in Voigt's notation with x, y and z along a, b and c. Symmetry, and Kleinman's at low frequency, gives the entries that aren't listed, and all change sign in the inverted crystal.", "A powder's d is Kurtz and Perry's root mean square over orientations, which ignores phase matching. The largest d is a size, without its sign.", "The remaining notes are on the crystal's structure and ground state.", "r²SCAN puts Cu's and Ag's filled d levels too high, so such a compound's gap is typically 0.6 to 1.1 eV too narrow, and can close."], "values": {"powder_d_pm_per_V": 2.96, "largest_d_with_pump_and_harmonic_polarised_alike_pm_per_V": 4.04, "light_polarised_for_that_d": "at θ = 55° from z and φ = 45° from x", "d_pm_per_V": {"d14": 3.5}, "refractive_indices_for_light_polarised": {"across c": 2.32, "along c": 2.243}, "miller_ratio_pm_per_V": 0.038}, "measured": ["Measured: refractive index 2.3 (chalcopyrite)."], "structure": {"cell": {"a": 5.731, "c": 10.342}, "sites": [["Ag", "4a", 0, 0, 0], ["Al", "4b", 0, 0, 0.5], ["S", "8d", 0.2952, 0.25, 0.125]], "relaxed_in": "r²SCAN", "starting_structure": "a measured one from the Crystallography Open Database"}, "ground_state": {"method": "r²SCAN", "program": "dft", "energy_above_hull_meV_per_atom": 0, "magnetic_order": "none"}, "notes_on_the_results": {"notes": ["Miller's ratio is the powder's d over the cube of the mean linear susceptibility. The run bounds its own numerical error at 0.12 pm/V in an entry of d."]}, "run_times": {"this_property": ["r²SCAN DFPT Raman tensors and χ⁽²⁾ with their ground state (8 atoms, 4×4×4 k-mesh, 6×6×6 k-mesh for the field's response in a reduced basis): 2.4 min on 16 vCPUs (AMD EPYC)."]}}